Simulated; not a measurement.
{"formula": "ZnSeO3", "space_group": "Pnma", "property": "point defect", "of": {"defect": "Mg on Zn's site"}, "method": {"name": "HSE06 supercell at one k-point, with the atoms held where r²SCAN left them after a search in PBEsol, and corrected for its size", "program": "VASP 6.6.1, with our DFT code for the band gap and the permittivities, and pydefect 0.10.1 for the correction"}, "notes": ["Charges from +2 to −2 were calculated, in a supercell of 80 atoms whose images lie 10.1 Å apart. There, at one mean-value k-point, away from Γ, VASP relaxed 16 defect structures with PBEsol, and then, with r²SCAN, the best at each charge that the defect held. A relaxation stops, often at its first step in the second functional, once it is predicted to gain under 4 meV more in the first or 8 meV in the second, and that gain is counted. One that runs out of steps may have up to 50 meV left. The size correction (after Kumagai and Oba) uses a static permittivity of 10 to 21 by axis.", "An electron that might trap itself beside it wasn't sought.", "The remaining notes are on the crystal's structure and ground state.", "A real form can lie above another if it is made at high pressure or temperature. DFT can also misrank two forms, as r²SCAN puts rutile above anatase, and hcp Co above bcc.", "The gap in r²SCAN is typically 20 to 30% too narrow, by our tests."], "caution": "Some of these results are doubtful; see the notes after them.", "values": {"stable_charges": null, "transition_levels": null}, "structure": {"cell": {"a": 5.929, "b": 7.661, "c": 5.046}, "sites": [["Zn", "4a", 0, 0, 0], ["Se", "4c", 0.0271, 0.25, 0.484], ["O", "4c", 0.0743, 0.25, 0.8203], ["O", "8d", 0.1878, 0.0777, 0.3679]], "relaxed_in": "r²SCAN", "starting_structure": "a calculated one from the Materials Project"}, "ground_state": {"method": "r²SCAN", "program": "our DFT code", "energy_above_hull_meV_per_atom": 44, "magnetic_order": "none"}, "notes_on_the_results": {"notes": ["VASP then ran HSE06 on two of the defect's structures and on the perfect cell, with the atoms held. Those are the states that were stable in r²SCAN or might become so, and the hybrid hasn't tested any other charge. The valence-band top is the perfect cell's highest level, moved by r²SCAN's step from its k-point to the true top, and the gap of 5.2 eV is HSE06's by our DFT code.", "Its levels in HSE06 aren't settled, since the study in r²SCAN, with self-interaction taken out, traps a hole on it, and the hybrid binds it less than that study does, and by under 0.6 eV if at all, on a structure from that study.", "Counting from the valence-band top, the study from r²SCAN's energies, in the same gap, has (+1/0) at 0.49 eV. That study's energy at a charge of +1 isn't plain r²SCAN's, whose self-interaction tends to spread a carrier. The trapped hole's energy is taken from its orbital, as calculated in the same structure without that carrier. Not all of that study's levels are settled.", "These further numbers aren't settled. By HSE06's own states, at +1 and 0, (+1/0) lies 0.14 eV above the valence-band top. The energy of so spread a hole depends on the cell. At its one k-point, the perfect crystal's highest filled level lies 0.11 eV below the valence-band top, and the hole gains up to 0.14 eV by exchange with itself.", "The remaining notes are on the crystal's structure and ground state.", "The crystal lies 44 meV per atom above another structure of this formula, a measured one (COD 9017370) in space group Pbca."], "on_the_method": {"known_error": "This sort of defect wasn't checked systematically, but donors' levels deeper than 0.1 eV were 0.3 eV from measured ones on average, and anion vacancies' 0.5 eV."}}, "run_times": {"this_property": ["Our DFT code, r²SCAN single point (20 atoms, 54 k-points): 9 s on 4 vCPUs (Intel Xeon 6975P-C).", "Our DFT code, HSE06 single point with band energies (20 atoms, 24 k-points, bands at 3 k-points): 77 s on 16 vCPUs (Intel Xeon).", "Our DFT code, r²SCAN single point with band energies (20 atoms, 96 k-points, bands at 4 k-points): 12 s on 4 vCPUs (Intel Xeon).", "Our DFT code, r²SCAN DFPT Γ-point phonons, permittivity and Born charges with their ground state (20 atoms, 54 k-points, further k-points of its own for the field's response): 56 s on 16 vCPUs (AMD EPYC).", "pydefect, finite-size charge corrections, 21 runs: 2 to 4 s each on 4 vCPUs (AMD EPYC), summing to 47 s.", "Its runs, timed or not, include those on the perfect crystal, and the semilocal search for the defect's structures."]}}